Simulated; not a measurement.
{"material": "amorphous SiO₂/largely crystalline HfO₂ with an oxide layer of 50% Ce and 50% Zr", "family": "dipole layers between amorphous silica and largely crystalline hafnia", "design": {"dopant": "Ce", "codopant": "Zr", "share": 50}, "added_cations_1e14_per_cm2": {"Ce": 3.63, "Zr": 3.63}, "method": "Learned potentials made this structure. NEP89 quenched the two films, and PET-MAD relaxed them, and then, with every mass set to 25 u, melted the middle of the stack at 5000 K, held it at 3200 K for 4.5 ps, cooled it to 1400 K in 9 ps and then to 100 K, and relaxed it. r²SCAN at 500 eV (PAW, Γ point, dipole correction) then relaxed it for up to 12 steps, towards 0.12 eV/Å. Atoms tagged 0 stayed where the potentials put them, and those tagged 2 moved as one body. The undoped stacks' and crystalline oxides' values were calculated beforehand in the DFT code, with the same PAW files. A threshold shift is the vacuum step of a blank, which is the same stack with a layer of HfO₂, less this stack's.", "check_against_measurements": "This method missed its check: for six elements, differences between mean shifts were 0.32 V off, where 0.25 was allowed and predicting no change gives 0.44. That supports a large change's direction, and not its size. The other quantities are unchecked. No measured shift was compared for Ce. No measured shift was compared for Zr.", "limits": "There is no silicon channel, gate metal or fixed charge, and the layer was put at the interface by hand. The potentials have no explicit long-range electrostatics. PET-MAD's energies favour large dipoles more than r²SCAN's do, so it probably exaggerates differences between layers. The slab's free faces can set its gap. The melt's height is fixed by an assumed volume for each oxide, which the added thickness mostly repeats.", "note": "This is one small glass. Its step scatters from glass to glass by 0.6 to 1.2 V, depending on the layer, so only the mean of many is a prediction. A state's shares are as the DFT code divides it among the atoms, and another division would give other shares.", "zero_of_the_shifts": "The blank only adds HfO₂ to HfO₂, which should shift nothing, yet its vacuum step lies 0.26 ± 0.05 V from that of the stack with no layer, for an unknown cause. So the zero of these shifts is unsure by about that much, and those from the blank were mostly more negative than the measured ones.", "threshold_shift_of_all_cells_V": {"mean": -0.404, "standard_error": 0.06, "cells": 124, "mean_from_the_stack_with_no_layer": -0.144}, "r2SCAN": {"vacuum_step_hafnia_less_silica_eV": -0.078, "slab_gap_eV": 0.821, "highest_filled_state_shares": {"Si": 0.0, "O": 0.95, "Hf": 0.05, "Ce": 0.0, "Zr": 0.0}, "lowest_empty_state_shares": {"Si": 0.0, "O": 0.04, "Hf": 0.0, "Ce": 0.96, "Zr": 0.0}, "threshold_shift_V": -1.43, "largest_force_left_eV_per_angstrom": 0.118, "dopants": {"Ce": {"effective_coordination_number": 4.96, "oxygen_bond_angstrom": 2.261, "share_of_its_oxygens_on_Si": 0.38, "share_of_its_oxygens_on_Hf": 0.71}, "Zr": {"effective_coordination_number": 5.47, "oxygen_bond_angstrom": 2.11, "share_of_its_oxygens_on_Si": 0.42, "share_of_its_oxygens_on_Hf": 0.63}}, "Si_O_Si_bridges": 41, "oxygens_on_one_Si": 15, "O_O_bonds": 0}, "structure_from_the_learned_potentials": {"cell_angstrom": [10.5, 10.5, 30.0], "elements": "Si O O O O O O Si O Si O O Si O Si Si O O O O O O O Si O Si Si Si O Si O O Si O Si O O O Si Si O O O O O O Si Si O O O O O O Si Si O O O O O Si Si O O O O Si O Si O Si O Hf Hf O Hf Hf Hf O O Hf Hf O O Hf Hf O Hf O O O O O O O Hf O Hf Hf O O O Hf O O O O O O Hf O O Hf O O O Hf O O O Hf O O O Hf O Hf O O O O O O O Hf Hf O Hf Hf O O O O Ce O Zr O O Zr O O O Zr O O O O Ce Ce Zr O Ce O O O O O", "tags": "000101010101000101100110101010011100000101101001111000110010110010111110122221212221221211212122211112212211221111111222222112211121212112212111111111111111111111111111", "positions_angstrom": [[4.192, 7.309, 6.617], [10.113, 2.678, 7.293], [5.676, 0.878, 5.495], [6.697, 0.824, 10.761], [7.445, 2.252, 7.0], [5.146, 1.952, 12.596], [2.158, 2.069, 6.771], [4.525, 8.849, 12.08], [2.629, 6.923, 6.389], [2.689, 5.678, 17.41], [1.363, 6.406, 8.717], [4.417, 4.613, 12.434], [7.486, 5.762, 8.951], [6.693, 7.176, 8.838], [5.198, 10.013, 6.314], [8.121, 0.402, 10.122], [8.448, 8.192, 6.75], [7.677, 5.231, 10.448], [1.552, 1.399, 11.162], [10.499, 6.681, 6.35], [5.989, 3.708, 5.627], [3.626, 2.881, 10.745], [10.241, 5.076, 10.628], [3.377, 1.341, 7.567], [3.439, 9.93, 11.465], [1.363, 6.176, 7.089], [8.933, 6.942, 14.104], [5.959, 2.256, 6.377], [2.399, 5.144, 10.832], [1.162, 3.162, 7.453], [6.44, 9.789, 7.335], [6.413, 10.443, 15.586], [1.103, 5.922, 10.288], [0.979, 7.155, 11.36], [8.837, 1.728, 7.597], [5.156, 6.067, 6.257], [8.263, 9.516, 9.153], [6.666, 4.734, 7.997], [5.213, 7.354, 9.455], [8.733, 2.518, 13.491], [4.788, 8.552, 5.71], [7.521, 1.436, 13.306], [4.804, 5.921, 10.113], [4.737, 2.256, 7.477], [0.931, 9.534, 10.207], [1.644, 3.34, 9.008], [6.424, 5.077, 6.403], [6.324, 0.882, 12.362], [9.29, 6.148, 15.482], [6.525, 2.034, 17.031], [7.138, 5.051, 16.619], [8.926, 6.031, 8.268], [8.643, 1.626, 9.205], [3.774, 10.405, 6.983], [3.982, 3.012, 12.323], [8.868, 4.957, 11.523], [4.245, 7.67, 8.214], [7.83, 5.786, 5.902], [5.34, 8.414, 10.678], [1.404, 4.589, 6.766], [8.774, 3.3, 14.908], [1.865, 10.288, 11.285], [8.938, 6.659, 6.757], [8.978, 0.225, 6.985], [9.582, 2.752, 17.786], [2.813, 1.052, 9.064], [8.655, 3.534, 12.207], [2.343, 2.256, 10.033], [10.121, 1.707, 13.321], [3.814, 5.716, 11.377], [3.54, 7.229, 11.944], [8.029, 9.513, 7.543], [6.154, 7.665, 16.887], [9.593, 1.582, 24.079], [4.345, 9.415, 22.978], [0.846, 7.976, 24.502], [6.094, 1.58, 24.079], [1.935, 7.612, 13.473], [9.593, 6.831, 24.078], [4.476, 9.627, 20.935], [2.595, 8.299, 22.685], [7.843, 9.418, 22.981], [2.594, 6.828, 24.075], [4.358, 4.359, 20.966], [0.841, 5.536, 24.444], [0.844, 4.165, 22.976], [9.318, 5.484, 20.137], [7.839, 5.538, 24.451], [2.854, 0.312, 20.419], [4.754, 7.109, 19.775], [7.845, 2.73, 24.505], [9.838, 0.313, 15.865], [6.094, 3.051, 22.689], [0.856, 8.448, 18.342], [7.845, 7.98, 24.505], [4.343, 7.977, 24.504], [7.842, 4.168, 22.979], [9.019, 0.001, 11.393], [5.002, 8.521, 18.37], [6.37, 0.532, 20.404], [4.507, 1.622, 20.348], [2.594, 3.048, 22.684], [4.342, 2.727, 24.503], [5.938, 5.525, 20.313], [7.839, 0.289, 24.453], [9.582, 0.329, 22.494], [7.521, 6.542, 19.299], [3.047, 7.263, 17.615], [0.846, 2.727, 24.503], [2.589, 0.324, 22.493], [3.509, 3.252, 19.509], [1.854, 1.984, 19.812], [3.165, 9.543, 18.824], [5.648, 3.851, 16.893], [7.913, 1.74, 19.969], [2.18, 5.74, 13.948], [4.502, 2.792, 15.352], [0.844, 9.415, 22.977], [9.593, 8.303, 22.69], [6.089, 0.328, 22.493], [0.841, 0.286, 24.446], [4.344, 4.166, 22.976], [2.59, 5.574, 22.492], [7.713, 4.504, 20.871], [9.973, 0.321, 18.927], [6.094, 6.828, 24.078], [6.088, 5.577, 22.492], [9.864, 2.193, 19.649], [10.195, 7.852, 13.598], [10.425, 7.154, 20.327], [4.344, 0.286, 24.449], [4.146, 8.508, 13.732], [6.095, 8.302, 22.69], [0.044, 3.963, 20.439], [9.582, 5.578, 22.492], [8.017, 6.72, 17.324], [9.603, 9.011, 19.614], [9.594, 3.053, 22.69], [2.594, 1.579, 24.076], [2.175, 9.153, 16.961], [4.344, 5.535, 24.448], [2.554, 5.09, 18.914], [7.891, 9.527, 20.758], [1.727, 8.472, 15.207], [1.023, 0.917, 14.557], [5.412, 4.313, 18.791], [2.661, 4.082, 14.971], [1.246, 9.712, 12.709], [0.998, 3.053, 15.447], [9.951, 4.215, 16.358], [4.28, 9.355, 16.51], [4.0, 2.339, 17.812], [7.558, 7.772, 14.409], [4.68, 1.063, 16.44], [1.4, 5.234, 16.53], [9.522, 5.456, 18.067], [1.138, 9.468, 20.793], [2.452, 0.57, 16.169], [9.913, 8.644, 11.413], [2.089, 7.519, 19.951], [5.818, 8.692, 15.05], [2.745, 2.779, 13.342], [8.27, 0.546, 17.109], [8.719, 6.11, 12.668], [3.888, 5.033, 16.478], [5.829, 9.854, 12.737], [6.086, 10.19, 18.583], [8.634, 8.688, 17.875]]}, "structure_after_r2SCAN": {"cell_angstrom": [10.5, 10.5, 30.0], "elements": "Si O O O O O O Si O Si O O Si O Si Si O O O O O O O Si O Si Si Si O Si O O Si O Si O O O Si Si O O O O O O Si Si O O O O O O Si Si O O O O O Si Si O O O O Si O Si O Si O Hf Hf O Hf Hf Hf O O Hf Hf O O Hf Hf O Hf O O O O O O O Hf O Hf Hf O O O Hf O O O O O O Hf O O Hf O O O Hf O O O Hf O O O Hf O Hf O O O O O O O Hf Hf O Hf Hf O O O O Ce O Zr O O Zr O O O Zr O O O O Ce Ce Zr O Ce O O O O O", "tags": "000101010101000101100110101010011100000101101001111000110010110010111110122221212221221211212122211112212211221111111222222112211121212112212111111111111111111111111111", "positions_angstrom": [[4.192, 7.309, 6.617], [10.113, 2.678, 7.293], [5.676, 0.878, 5.495], [6.648, 0.855, 10.699], [7.445, 2.252, 7.0], [5.079, 1.936, 12.568], [2.158, 2.069, 6.771], [4.514, 8.882, 12.008], [2.629, 6.923, 6.389], [2.699, 5.93, 17.214], [1.363, 6.406, 8.717], [4.403, 4.649, 12.428], [7.486, 5.762, 8.951], [6.693, 7.176, 8.838], [5.198, 10.013, 6.314], [8.084, 0.414, 10.108], [8.448, 8.192, 6.75], [7.646, 5.258, 10.441], [1.562, 1.423, 11.136], [10.499, 6.681, 6.35], [5.989, 3.708, 5.627], [3.648, 2.918, 10.712], [10.225, 5.113, 10.626], [3.377, 1.341, 7.567], [3.452, 9.947, 11.33], [1.363, 6.176, 7.089], [8.913, 7.109, 13.981], [5.959, 2.256, 6.377], [2.384, 5.157, 10.835], [1.162, 3.162, 7.453], [6.44, 9.789, 7.335], [6.422, 10.655, 15.416], [1.098, 5.933, 10.28], [0.993, 7.207, 11.292], [8.837, 1.728, 7.597], [5.156, 6.067, 6.257], [8.263, 9.516, 9.153], [6.666, 4.734, 7.997], [5.213, 7.354, 9.455], [8.682, 2.592, 13.429], [4.788, 8.552, 5.71], [7.485, 1.503, 13.218], [4.798, 5.916, 10.094], [4.737, 2.256, 7.477], [0.93, 9.591, 10.055], [1.644, 3.34, 9.008], [6.424, 5.077, 6.403], [6.291, 0.919, 12.305], [9.359, 6.297, 15.3], [6.533, 2.321, 16.788], [7.12, 5.369, 16.342], [8.926, 6.031, 8.268], [8.643, 1.626, 9.205], [3.774, 10.405, 6.983], [3.963, 3.048, 12.304], [8.842, 5.037, 11.505], [4.245, 7.67, 8.214], [7.83, 5.786, 5.902], [5.387, 8.425, 10.658], [1.404, 4.589, 6.766], [8.712, 3.324, 14.866], [1.881, 10.31, 11.148], [8.938, 6.659, 6.757], [8.978, 0.225, 6.985], [9.58, 2.979, 17.632], [2.813, 1.052, 9.064], [8.553, 3.649, 12.199], [2.363, 2.278, 10.023], [10.069, 1.834, 13.122], [3.801, 5.742, 11.358], [3.546, 7.278, 11.856], [8.029, 9.513, 7.543], [6.145, 7.949, 16.796], [9.627, 1.876, 23.796], [4.379, 9.709, 22.694], [0.88, 8.27, 24.219], [6.128, 1.874, 23.796], [1.934, 7.736, 13.358], [9.627, 7.125, 23.794], [4.534, 9.894, 20.604], [2.629, 8.593, 22.402], [7.877, 9.712, 22.698], [2.628, 7.122, 23.792], [4.39, 4.651, 20.692], [0.874, 5.83, 24.161], [0.878, 4.459, 22.693], [9.338, 5.749, 19.895], [7.873, 5.832, 24.168], [2.852, 0.589, 20.158], [4.74, 7.357, 19.556], [7.879, 3.024, 24.222], [9.883, 0.552, 15.688], [6.128, 3.345, 22.406], [0.861, 8.694, 18.136], [7.879, 8.274, 24.222], [4.377, 8.271, 24.22], [7.876, 4.462, 22.696], [8.956, 0.005, 11.391], [4.999, 8.864, 18.259], [6.377, 0.848, 20.155], [4.514, 1.912, 20.104], [2.628, 3.342, 22.401], [4.376, 3.021, 24.22], [5.972, 5.796, 20.047], [7.873, 0.583, 24.17], [9.616, 0.623, 22.211], [7.559, 6.828, 19.069], [3.021, 7.517, 17.396], [0.88, 3.021, 24.22], [2.623, 0.618, 22.21], [3.533, 3.516, 19.281], [1.862, 2.258, 19.583], [3.137, 9.807, 18.587], [5.67, 4.138, 16.635], [7.926, 2.023, 19.722], [2.14, 5.85, 13.782], [4.517, 3.045, 15.121], [0.878, 9.709, 22.694], [9.626, 8.597, 22.406], [6.123, 0.622, 22.21], [0.874, 0.58, 24.163], [4.378, 4.46, 22.693], [2.624, 5.868, 22.209], [7.744, 4.753, 20.594], [9.984, 0.592, 18.722], [6.128, 7.122, 23.795], [6.122, 5.871, 22.208], [9.894, 2.449, 19.5], [10.141, 8.034, 13.431], [10.478, 7.41, 20.094], [4.378, 0.58, 24.166], [4.096, 8.583, 13.647], [6.129, 8.596, 22.407], [0.093, 4.253, 20.18], [9.615, 5.872, 22.209], [8.026, 7.008, 17.097], [9.624, 9.286, 19.398], [9.627, 3.347, 22.406], [2.628, 1.873, 23.793], [2.166, 9.393, 16.748], [4.377, 5.829, 24.165], [2.574, 5.391, 18.735], [7.891, 9.819, 20.48], [1.666, 8.617, 15.06], [1.034, 1.12, 14.332], [5.436, 4.57, 18.529], [2.64, 4.243, 14.848], [1.246, 9.74, 12.548], [0.952, 3.236, 15.265], [9.948, 4.401, 16.204], [4.277, 9.598, 16.336], [3.967, 2.604, 17.56], [7.557, 7.916, 14.371], [4.707, 1.317, 16.24], [1.419, 5.391, 16.377], [9.506, 5.696, 17.84], [1.154, 9.748, 20.534], [2.482, 0.788, 15.91], [9.911, 8.682, 11.264], [2.098, 7.731, 19.74], [5.793, 8.891, 14.962], [2.676, 2.837, 13.254], [8.28, 0.864, 16.907], [8.686, 6.251, 12.572], [3.887, 5.283, 16.276], [5.812, 9.892, 12.685], [6.088, 10.549, 18.31], [8.657, 8.97, 17.647]]}, "run_times": ["melt and quench of 2 cells with the learned potential PET-MAD, 64 runs (168 atoms): 3,961 to 6,236 s each on 4 vCPUs (AMD EPYC, Intel Xeon).", "r²SCAN relaxation, 126 runs (168 atoms): 419 to 7,261 s each on 16 vCPUs (AMD EPYC, Intel Xeon).", "HSE06 single point, 4 runs (168 atoms): 572 to 2,660 s each on 16 vCPUs (AMD EPYC, Intel Xeon).", "r²SCAN relaxation, with no result as it passed its time limit: 21,604 s on 16 vCPUs (AMD EPYC)."]}